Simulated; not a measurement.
{"formula": "Sc6O", "space_group": "Pnma", "property": "altermagnetism and spin splitting", "method": {"name": "r²SCAN", "program": "dft", "known_error": "Its classing of a given order agreed with a second analysis for all 137 antiferromagnets in our tests, so it is as sure as the calculated order and structure."}, "notes": ["These values belong to the calculated collinear order, which may well not be the real one, and another order would have others.", "The remaining notes are on the crystal's structure and ground state.", "r²SCAN can give a metal moments that are too large, or that the real one lacks, and can choose the wrong order."], "values": {"is_altermagnet": false, "largest_spin_moment_within_a_sphere_μB": 0.25, "best_other_order_less_best_altermagnet_meV_per_magnetic_atom": -17}, "structure": {"cell": {"a": 10.637, "b": 9.732, "c": 5.658}, "sites": [["Sc", "4c", 0.0092, 0.25, 0.2241], ["Sc", "4c", 0.2615, 0.25, 0.9127], ["Sc", "8d", 0.0023, 0.0905, 0.741], ["Sc", "8d", 0.2391, 0.5865, 0.9261], ["O", "4c", 0.3794, 0.25, 0.5903]], "relaxed_in": "r²SCAN", "starting_structure": "a calculated one from the Alexandria database"}, "ground_state": {"method": "r²SCAN", "program": "dft", "energy_above_hull_meV_per_atom": 32, "magnetic_order": "antiferromagnetic"}, "notes_on_the_results": {"notes": ["In the calculated order, spins are parallel out to 3.31 Å, and opposed in all of the Sc4–Sc4 pairs at 5.42 Å and in all of the Sc2–Sc4 pairs at 5.63 Å. An element's sites are numbered as they come in the structure. The real crystal's pattern can be another.", "It isn't an altermagnet, since an inversion takes one spin's atoms to the other's, which makes the two spins' bands the same at every k-point. Of the orders that were searched, the best altermagnet lies 17 meV per magnetic atom higher. That compares the best order of each sort on the structure and k-points of the search's rougher runs, and so leaves out what each gains by relaxing."]}}